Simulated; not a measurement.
{"title": "Selective deposition: binding and first reactions of SiMe(NMe₂)₃ [tris(dimethylamino)(methyl)silane] on amorphous Si₃N₄ with 4.3 NH₂ and 4.3 NH per nm²", "notation": "A star marks what is bound to the surface. Me is methyl and NMe₂ is dimethylamido.", "series": [{"series": "Selective deposition: SiMe(NMe₂)₃ [tris(dimethylamino)(methyl)silane] on each surface", "what_changes": "the surface"}, {"series": "Selective deposition: each inhibitor on amorphous Si₃N₄ with 4.3 NH₂ and 4.3 NH per nm²", "what_changes": "the inhibitor"}], "method": {"slab": "The slab was cut from a glass that learned NEP potentials quenched from the melt, and that r²SCAN+rVV10 relaxed to zero stress. Its lower part is held, and the cut bonds there are capped with H. The learned PET-MAD-S 1.6 annealed both the glass and the slab's top, and r²SCAN+rVV10 then chose among several forms. For this record DFT relaxed all but the 39 held atoms of the slab's 105 (Si₃₁N₄₆H₂₈), in a periodic cell of 10.73 by 10.87 Å at 87° (1.16 nm²) that is 30 Å high.", "dft": "Plane-wave PAW DFT, with a cutoff of 510 eV (around which the plane waves fade out), the Γ point alone, Gaussian smearing of 0.01 eV and a dipole correction. Each gas is one molecule in a box, at the same cutoff. Structures were converged on r²SCAN+rVV10's own forces, to 0.03 eV/Å unless a doubt says otherwise, by our optimiser, in which a learned potential only chooses the next point. Each energy is then a single point with a search for lower electronic states, magnetic ones included. The values in HSE06-D3(BJ), optB88-vdW, rev-vdW-DF2 and ωB97M-V are such single points on r²SCAN+rVV10's structures, and not those methods' own minima or saddles.", "search_for_poses": "Poses of the whole molecule were proposed by the learned potential PET-MAD-S 1.6.0 and another learned potential, from 240 starts and by brief heating. DFT relaxed 7 of the lowest. The bound state is the lowest that stayed whole, of those and of the reactions' own starts, and a lower one may exist.", "search_for_reactions": "The sorts of reaction were chosen by rule, from the molecule's groups and the face's sites. Each was searched with the potential PET-MAD (PET-MAD-S 1.6, learned from r²SCAN without spin), with D3(BJ) added, from many docked starts at a few sites of each kind and from the lowest poses, by climbing from half-made bonds and by driving them. A second search with a learned potential proposed further paths. DFT followed the likeliest paths of the likeliest sorts, going by their tops and by how firmly their products are held. A product is its own path's, and a lower one may lie at another site. A saddle has a negative curvature in DFT, and was followed down on both sides. No barrier was searched for between the gas, the bound state and a path's own start. A lower path, or another reaction altogether, may exist.", "warnings": "The optimiser's points go through the program's interface for dynamics, which can warn of a trajectory's energy whenever the search jumps to an unrelated structure. A real change of electronic state at a given structure shows against its single point, and is then listed as a doubt.", "states": "All of these are r²SCAN+rVV10's, unless a key names another method. An atom's number is its place in the cell, and a bonded neighbour is any atom within about 1.3 times the sum of the covalent radii, which at a saddle can be a mere contact. Energies count from the surface before the step, with any arriving gas far away. An imaginary wavenumber is from DFT's curvature along a direction that the optimiser's model gave, so its size is a lower limit. A slab's gap and edges are those of the whole thin slab at its k-points, surface states and underside included, so they aren't the material's own. Where a molecule has no bound empty level, its LUMO is a state of its box. The dipole is the whole cell's, and is positive where its positive end is on top. Lists of vibrations hold the other atoms still, and so can give a smaller imaginary one. Positions are those of the molecule and the atoms that hold it, with the vacuum along +z."}, "known_errors": ["This method's transition states missed our check against measurements: r²SCAN+rVV10 put 18 of 19, mostly of small molecules on silicon and metals, lower against the gas than experiments do, and was off by 0.38 eV on average (76% of their mean size, or 3.7 decades in a rate at 250 °C), and rev-vdW-DF2 by 0.30 eV (59%). A second check judged r²SCAN+rVV10's mean errors by pass marks that we fixed beforehand. Its measurements are mostly of small molecules, and its desorptions mostly of weakly bound ones, near 200 K. The 55 free-energy barriers to desorption from metals were 22% off, mostly too high, which passes, but is no better than guessing one value for all (rev-vdW-DF2 was 30% off, mostly too low, and misses). Without Au and Ag r²SCAN+rVV10's error is 32%, which would miss. The 31 on bare oxides and graphite were 18% off, which passes (rev-vdW-DF2 was 29% off, and misses). The 20 prefactors of desorption were 1.5 decades off, mostly too high, which only just passes, but is no better than guessing one value for all. The 16 free-energy barriers to a first reaction on metals were 26% off, mostly too low, which misses (rev-vdW-DF2 was 26% off, mostly too low, and misses). The 14 free-energy barriers to a layer's decomposition on metals were 51% off, mostly too high, which misses, and is no better than guessing one value for all (rev-vdW-DF2 was 50% off, and misses). The worst was four times too high, in a perfect layer that left its fragments no free site, and 3 more layers gave no value. The 10 chances that a precursor reacts at a collision were 4.2 decades off, too high in 8, which misses, and is no better than guessing one value for all (rev-vdW-DF2 was 4.0 decades off, too high in 8, and misses). About half of those references are our estimates from the dose that saturates a face, whereas the calculation is for its best site. The 12 chances that H₂ or CH₄ reacts at a collision with a metal were 1.6 decades off, too high in 12, which passes (rev-vdW-DF2 was 1.0 decades off, too high in 10, and passes). The 43 full layers' densities were 27% off, which misses. On metals the outcome was right for 42 of 43 molecules that react on heating, and 18 of 27 that leave whole, which misses. Another 5 of its slowest cases hadn't ended. No rate was checked for a precursor of Mo, Ru or Hf, on a native oxide, or for any precursor on a layer.", "In r²SCAN+rVV10, 39 bound states moved by 0.02 eV on average (1% of the binding), and by 0.2 eV at most. The tops of 34 fastest reactions moved by 0.11 eV (11% of the barrier): four were lower by 0.1 to 0.5 eV, and three were higher, the worst by 0.8 and 1.2 eV. Once a slower reaction's top fell by 0.5 eV, which made it the fastest. Both searches share their potentials and their rules for sites, so they can miss the same path.", "Outside the rates, energies are electronic ones, extrapolated to no smearing, with no zero-point, thermal or entropy terms and no spin–orbit coupling. They hold for this slab and coverage, and the slab's size wasn't varied for this case.", "The face is one ideal slab, without steps, defects or impurities other than any that its description names, and it carries one such molecule in each cell.", "These are calculated steps on ideal slabs, and no forecast of whether or where a film grows, even where the methods agree. A rule that we built on such steps called 22 of 50 published cases of selective deposition rightly (44%), where always saying “no selectivity” gets 25.", "The Si₃N₄ slab isn't in its lowest form. The values here count from the slab as it was prepared, unless they say otherwise."], "doubts": ["This is one patch of 1.2 nm² of one glass, whose sites differ from each other and from other patches'. Its top has tetrahedra that share an edge, which may be unusually reactive."], "binding": {"value": {"quantity": "adsorption energy, which is negative where it binds. With its sign turned it's the barrier to desorption, if none lies in the way of adsorption", "eV": {"r²SCAN+rVV10": -0.81, "HSE06-D3(BJ)": -0.88, "optB88-vdW": -0.95, "rev-vdW-DF2": -0.7, "ωB97M-V": -0.88}, "agreement": "The slab's 5 methods with dispersion agree on the sign, and span 0.25 eV, or 31% of r²SCAN+rVV10's value."}, "relaxed_poses_above_the_lowest_in_r²SCAN+rVV10_eV": "0.00, 0.01, 0.01, 0.02, 0.03, 0.04, 0.04. These are the relaxations' own energies, before any search for a lower magnetic state.", "held_by": "1 hydrogen bond between its N and the face's H", "shortest_distances_Å": {"its N to the face's H": 2.19}, "states": {"the surface alone": {"bonded_neighbours_Å": {"H90": "N72 1.01"}, "bader_charges_e": {"H90": 0.37}, "gap_eV": {"r²SCAN+rVV10": 3.77, "HSE06-D3(BJ)": 4.4}, "band_edges_from_the_vacuum_eV": {"r²SCAN+rVV10": {"highest_filled": -4.53, "lowest_empty": -0.76}, "HSE06-D3(BJ)": {"highest_filled": -5.15, "lowest_empty": -0.75}}, "dipole_e_Å": 0.48}, "the free molecule": {"bonded_neighbours_Å": {"Si106": "N121 1.72, N130 1.72, N112 1.72, C107 1.87", "N112": "C113 1.45, C111 1.45, Si106 1.72"}, "bader_charges_e": {"Si106": 3.15, "N112": -1.53}, "homo_lumo_gap_eV": {"r²SCAN+rVV10": 4.65, "HSE06-D3(BJ)": 5.03}}, "the bound molecule": {"bonded_neighbours_Å": {"H90": "N72 1.01", "Si106": "N121 1.72, N130 1.72, N112 1.73, C107 1.87", "N112": "C111 1.45, C113 1.45, Si106 1.73"}, "bader_charges_e": {"H90": 0.41, "Si106": 3.15, "N112": -1.52, "sum over the atoms from the gas": 0.0}, "gap_eV": {"r²SCAN+rVV10": 3.7, "HSE06-D3(BJ)": 4.29}, "dipole_e_Å": 0.5}}, "vibrations": {"method": "r²SCAN+rVV10, harmonic, with imaginary wavenumbers written as negative", "moving_atoms": "C7H22N3Si", "zero_point_energy_less_the_reactants_eV": 0.05, "wavenumbers_per_cm": [3351, 3110, 3101, 3094, 3092, 3091, 3090, 3086, 3085, 3008, 2992, 2984, 2982, 2979, 2974, 2967, 2942, 2940, 2936, 2933, 2927, 2921, 1528, 1522, 1518, 1505, 1499, 1496, 1486, 1482, 1477, 1474, 1470, 1467, 1466, 1459, 1456, 1449, 1448, 1433, 1429, 1426, 1319, 1314, 1305, 1267, 1202, 1196, 1187, 1174, 1167, 1165, 1126, 1121, 1118, 1086, 1083, 1081, 1024, 1017, 1006, 997, 809, 807, 745, 682, 672, 632, 566, 419, 414, 396, 342, 329, 327, 302, 289, 283, 262, 255, 242, 235, 226, 222, 215, 201, 180, 145, 138, 117, 110, 86, 68, 66, 47, 37, 27, 18, 13]}, "positions_Å": "N72 11.58 8.82 13.86; H90 11.62 8.23 14.69; Si106 12.35 7.93 17.44; C107 12.74 9.75 17.30; H108 12.07 10.35 17.91; H109 12.68 10.12 16.27; H110 13.76 9.94 17.66; C111 9.79 8.70 16.52; N112 10.82 7.69 16.65; C113 10.31 6.36 16.43; H114 10.19 9.70 16.72; H115 9.40 8.73 15.49; H116 8.95 8.53 17.21; H117 11.11 5.62 16.55; H118 9.90 6.25 15.41; H119 9.50 6.10 17.14; C120 14.49 7.56 15.69; N121 13.63 7.04 16.74; C122 13.95 5.66 17.07; H123 15.54 7.53 16.00; H124 14.39 6.97 14.76; H125 14.24 8.60 15.46; H126 13.86 5.02 16.19; H127 14.99 5.58 17.43; H128 13.29 5.29 17.85; C129 13.36 7.24 19.92; N130 12.21 7.35 19.05; C131 10.96 7.34 19.78; H132 13.34 6.30 20.49; H133 13.40 8.06 20.66; H134 14.28 7.26 19.34; H135 10.84 6.41 20.35; H136 10.90 8.17 20.50; H137 10.12 7.43 19.09"}, "reactions": [{"sort": "exchange of its NMe₂ with the face's N–H", "equation": "N–H* + SiMe(NMe₂)₃ → N–SiMe(NMe₂)₂* + HNMe₂", "reacting_bonds": {"where_the_path's_search_began": "at an NH₂ bonded to one Si, with that group's own hydrogen", "bonds_to_form": ["H102–N112", "Si106–N100"], "bonds_to_break": ["N100–H102"], "bonds_free_to_break_or_stay": ["Si106–N112"]}, "outcome": "One saddle was found on the path.", "values": [{"quantity": "barrier, from the bound molecule to the highest saddle", "eV": {"r²SCAN+rVV10": 1.56, "HSE06-D3(BJ)": 1.56, "optB88-vdW": 1.51, "rev-vdW-DF2": 1.48, "ωB97M-V": 1.58}, "agreement": "The slab's 5 methods with dispersion span 0.10 eV, or 6% of r²SCAN+rVV10's value."}, {"quantity": "energy of the highest saddle, from the reactants apart", "eV": {"r²SCAN+rVV10": 0.75, "HSE06-D3(BJ)": 0.68, "optB88-vdW": 0.56, "rev-vdW-DF2": 0.78, "ωB97M-V": 0.7}, "agreement": "The slab's 5 methods with dispersion agree on the sign, and span 0.22 eV, or 29% of r²SCAN+rVV10's value."}, {"quantity": "reaction energy with all the products on the surface, from the reactants apart", "eV": {"r²SCAN+rVV10": -1.05, "HSE06-D3(BJ)": -1.22, "optB88-vdW": -1.22, "rev-vdW-DF2": -0.92, "ωB97M-V": -1.15}, "agreement": "The slab's 5 methods with dispersion agree on the sign, and span 0.30 eV, or 29% of r²SCAN+rVV10's value."}, {"quantity": "reaction energy with the by-product in the gas, from the reactants apart", "eV": {"r²SCAN+rVV10": -0.58, "HSE06-D3(BJ)": -0.73, "optB88-vdW": -0.66, "rev-vdW-DF2": -0.49, "ωB97M-V": -0.64}, "agreement": "The slab's 5 methods with dispersion agree on the sign, and span 0.24 eV, or 41% of r²SCAN+rVV10's value."}, {"quantity": "desorption energy of the by-product, which includes the surface's relaxation afterwards, with no barrier searched for", "eV": {"r²SCAN+rVV10": 0.47, "HSE06-D3(BJ)": 0.49, "optB88-vdW": 0.55, "rev-vdW-DF2": 0.43, "ωB97M-V": 0.5}, "agreement": "The slab's 5 methods with dispersion agree on the sign, and span 0.12 eV, or 26% of r²SCAN+rVV10's value."}], "states": [{"state": "the path's start", "is": "a minimum", "energy_eV": -0.62, "lengths_Å": {"H102–N112": 2.39, "Si106–N100": 3.69, "N100–H102": 1.01, "Si106–N112": 1.75}, "bonded_neighbours_Å": {"N100": "H101 1.01, H102 1.01, Si64 1.71", "H102": "N100 1.01", "Si106": "N121 1.72, N130 1.73, N112 1.75, C107 1.87", "N112": "C113 1.46, C111 1.46, Si106 1.75"}, "bader_charges_e": {"N100": -1.6, "H102": 0.41, "Si106": 3.14, "N112": -1.51, "sum over the atoms from the gas": 0.0}, "gap_eV": {"r²SCAN+rVV10": 3.64, "HSE06-D3(BJ)": 4.21}, "dipole_e_Å": 0.55}, {"state": "the saddle", "is": "a saddle", "energy_eV": 0.75, "lengths_Å": {"H102–N112": 1.05, "Si106–N100": 2.56, "N100–H102": 1.76, "Si106–N112": 1.89}, "angles_deg": {"N100–H102–N112": 134, "Si106–N112–H102": 96, "H102–N100–Si106": 60, "N112–Si106–N100": 70}, "imaginary_wavenumber_per_cm": 108, "bonded_neighbours_Å": {"N100": "H101 1.02, Si64 1.68", "H102": "N112 1.05", "Si106": "N121 1.72, N130 1.75, N112 1.89, C107 1.87", "N112": "H102 1.05, C113 1.48, C111 1.48, Si106 1.89"}, "bader_charges_e": {"N100": -1.79, "H102": 0.5, "Si106": 3.09, "N112": -1.37}, "gap_eV": {"r²SCAN+rVV10": 3.42, "HSE06-D3(BJ)": 3.94}, "dipole_e_Å": 0.73}, {"state": "the path's end", "is": "a minimum", "energy_eV": -1.05, "lengths_Å": {"H102–N112": 1.02, "Si106–N100": 1.72, "N100–H102": 5.09, "Si106–N112": 4.57}, "bonded_neighbours_Å": {"N100": "H101 1.02, Si64 1.71, Si106 1.72", "H102": "N112 1.02", "Si106": "N100 1.72, N130 1.73, N121 1.76, C107 1.86", "N112": "H102 1.02, C113 1.45, C111 1.45"}, "bader_charges_e": {"N100": -2.03, "H102": 0.39, "Si106": 3.15, "N112": -1.05}, "gap_eV": {"r²SCAN+rVV10": 3.81, "HSE06-D3(BJ)": 4.55}, "dipole_e_Å": 0.26}, {"state": "the surface after the step", "is": "a minimum", "lengths_Å": {"Si106–N100": 1.73}, "bonded_neighbours_Å": {"N100": "H101 1.02, Si64 1.71, Si106 1.73", "Si106": "N100 1.73, N121 1.73, N130 1.74, C107 1.86"}, "bader_charges_e": {"N100": -2.03, "Si106": 3.15}, "gap_eV": {"r²SCAN+rVV10": 3.91, "HSE06-D3(BJ)": 4.63}, "band_edges_from_the_vacuum_eV": {"r²SCAN+rVV10": {"highest_filled": -4.87, "lowest_empty": -0.96}, "HSE06-D3(BJ)": {"highest_filled": -5.51, "lowest_empty": -0.88}}, "dipole_e_Å": 0.26}, {"state": "the leaving gas", "is": "a molecule of C₂H₇N", "lengths_Å": {"H102–N112": 1.01}, "bonded_neighbours_Å": {"H102": "N112 1.01", "N112": "H102 1.01, C113 1.45, C111 1.45"}, "bader_charges_e": {"H102": 0.34, "N112": -1.03}, "homo_lumo_gap_eV": {"r²SCAN+rVV10": 5.14, "HSE06-D3(BJ)": 5.6}}], "vibrations_at_its_top": {"method": "r²SCAN+rVV10, harmonic, with imaginary wavenumbers written as negative", "moving_atoms": "C7H23N4Si", "zero_point_energy_less_the_reactants_eV": 0.09, "wavenumbers_per_cm": [3510, 3145, 3130, 3127, 3121, 3111, 3110, 3104, 3104, 3097, 3090, 3027, 3024, 3019, 2979, 2967, 2960, 2948, 2940, 2932, 2922, 2922, 2850, 1542, 1524, 1521, 1513, 1503, 1501, 1499, 1490, 1487, 1483, 1479, 1476, 1472, 1463, 1459, 1452, 1441, 1433, 1431, 1429, 1420, 1311, 1303, 1270, 1242, 1206, 1196, 1179, 1165, 1163, 1123, 1120, 1119, 1083, 1082, 1073, 1038, 1032, 1008, 996, 931, 894, 831, 796, 769, 751, 642, 621, 553, 505, 458, 425, 406, 396, 375, 366, 340, 323, 308, 292, 289, 275, 266, 254, 246, 229, 222, 212, 191, 170, 145, 139, 127, 115, 107, 97, 82, 64, 37, 25, 18, -107]}, "positions_Å": {"the saddle": "Si64 7.89 7.53 12.62; N100 7.09 7.73 14.08; H101 6.25 7.16 14.14; H102 7.49 9.27 14.82; Si106 7.60 7.86 16.59; C107 8.91 6.63 16.06; H108 9.43 6.17 16.90; H109 9.64 7.07 15.38; H110 8.41 5.85 15.48; C111 9.14 10.09 15.87; N112 7.75 9.57 15.80; C113 6.79 10.57 16.31; H114 9.17 11.12 15.50; H115 9.46 10.10 16.91; H116 9.81 9.49 15.27; H117 5.78 10.18 16.23; H118 6.87 11.48 15.70; H119 7.02 10.80 17.35; C120 4.79 7.69 15.97; N121 5.95 7.42 16.79; C122 5.66 6.38 17.77; H123 4.46 6.80 15.41; H124 3.95 8.01 16.60; H125 4.98 8.47 15.23; H126 4.85 6.68 18.43; H127 5.36 5.44 17.27; H128 6.54 6.17 18.38; C129 9.41 8.15 18.76; N130 8.06 8.25 18.23; C131 7.16 8.78 19.23; H132 9.47 7.42 19.58; H133 9.75 9.11 19.16; H134 10.12 7.85 17.99; H135 7.12 8.13 20.12; H136 7.48 9.78 19.58; H137 6.15 8.86 18.82", "the surface after the step": "Si64 7.90 7.49 12.57; N100 6.99 7.52 14.02; H101 6.21 8.18 14.01; Si106 7.17 6.84 15.59; C107 8.90 6.25 15.91; H108 9.10 6.17 16.98; H109 9.63 6.95 15.49; H110 9.08 5.28 15.44; C120 4.74 5.56 15.08; N121 6.03 5.54 15.73; C122 6.01 4.76 16.96; H123 4.40 4.54 14.84; H124 3.95 6.00 15.71; H125 4.79 6.12 14.14; H126 5.31 5.17 17.70; H127 5.72 3.72 16.75; H128 7.00 4.74 17.41; C129 7.73 9.16 16.91; N130 6.80 8.06 16.78; C131 5.43 8.50 16.91; H132 7.62 9.64 17.90; H133 7.57 9.95 16.15; H134 8.76 8.82 16.82; H135 5.28 8.99 17.88; H136 5.13 9.23 16.13; H137 4.75 7.65 16.86"}}], "rates": {"about": "Rates are by transition-state theory, from each named method's energies on r²SCAN+rVV10's structures, with a value for each temperature. The spread is the range of the methods' logarithms. rev-vdW-DF2 and optB88-vdW are close kin, so their agreement shows little. Gases are ideal, with their translation, rigid rotation, symmetry number and spin. Calculated vibrations are r²SCAN+rVV10's harmonic ones, of the whole molecule and of the surface's light atoms that it engages. A small imaginary one counts as real, and any under 50 cm⁻¹ is raised to that. Every site is taken to cover 0.2 nm², to match the calculated one, to ignore its neighbours and to trap each molecule that strikes it while it's empty. Desorption follows from that by detailed balance. “At once” marks a constant over kT/h, about 10¹³ s⁻¹, where this theory fails and no spread is given. A reaction's rate is how fast an unreacted site is converted for good, if that were its only reaction. A product can fall back until its by-product leaves, or until a further step uses it up, which is assumed to take a second. Only the time that a site spends unreacted is counted, so a rate can exceed that step's. The rate includes the wait for a molecule, so it can't exceed the collisions, and methods that all reach that limit may still differ on the barrier. Tunnelling, other conformers and a weakly bound molecule's free gliding are left out, so the spread isn't the whole error. These are single steps on an ideal face, and not rates of growth.", "celsius": [150, 250, 350, 450], "gas_pressure_Pa": 10, "log10_collisions_with_a_site_per_second": [4.3, 4.2, 4.2, 4.2], "the_whole_molecule": {"vibrations": "calculated", "entropy_of_adsorption_J_per_mol_K_at_250_C_and_1_bar": -199, "desorption": {"log10_prefactor_per_second_at_250_C": 18.4, "arrhenius_activation_energy_eV_at_250_C": {"r²SCAN+rVV10": 0.69, "rev-vdW-DF2": 0.58, "optB88-vdW": 0.84, "HSE06-D3(BJ)": 0.77, "ωB97M-V": 0.77}, "log10_rate_constant_per_second": {"r²SCAN+rVV10": [10.1, 11.7, 12.8, "at once"], "rev-vdW-DF2": [11.4, 12.8, "at once", "at once"], "optB88-vdW": [8.4, 10.4, 11.6, 12.5], "HSE06-D3(BJ)": [9.2, 11.0, 12.2, 13.0], "ωB97M-V": [9.2, 11.0, 12.2, 13.0], "spread": [3.0, 2.4, null, null]}}, "log10_share_of_sites_taken_if_it_did_not_react": {"r²SCAN+rVV10": [-5.9, -7.5, -8.6, -9.4], "rev-vdW-DF2": [-7.1, -8.5, -9.5, -10.1], "optB88-vdW": [-4.2, -6.1, -7.4, -8.4], "HSE06-D3(BJ)": [-4.9, -6.8, -8.0, -8.8], "ωB97M-V": [-4.9, -6.8, -8.0, -8.8], "spread": [2.9, 2.4, 2.1, 1.7]}}, "reactions": [{"equation": "N–H* + SiMe(NMe₂)₃ → N–SiMe(NMe₂)₂* + HNMe₂", "vibrations": "calculated", "over_its_transition_state_from_the_bound_molecule": {"log10_prefactor_per_second_at_250_C": 10.7, "arrhenius_activation_energy_eV_at_250_C": {"r²SCAN+rVV10": 1.57, "rev-vdW-DF2": 1.49, "optB88-vdW": 1.51, "HSE06-D3(BJ)": 1.57, "ωB97M-V": 1.59}, "log10_rate_constant_per_second": {"r²SCAN+rVV10": [-7.9, -4.4, -1.9, -0.2], "rev-vdW-DF2": [-7.0, -3.6, -1.3, 0.4], "optB88-vdW": [-7.3, -3.8, -1.5, 0.2], "HSE06-D3(BJ)": [-8.0, -4.4, -2.0, -0.2], "ωB97M-V": [-8.2, -4.6, -2.1, -0.3], "spread": [1.2, 1.0, 0.8, 0.7]}}, "log10_reverse_rate_constant_per_second": {"r²SCAN+rVV10": [-11.3, -7.1, -4.4, -2.3], "rev-vdW-DF2": [-10.0, -6.1, -3.5, -1.6], "optB88-vdW": [-10.9, -6.8, -4.1, -2.1], "HSE06-D3(BJ)": [-12.3, -8.0, -5.1, -3.0], "ωB97M-V": [-11.7, -7.5, -4.6, -2.6], "spread": [2.3, 1.9, 1.6, 1.4]}, "desorption_of_its_by_product": {"log10_prefactor_per_second_at_250_C": 16.2, "arrhenius_activation_energy_eV_at_250_C": {"r²SCAN+rVV10": 0.37, "optB88-vdW": 0.45, "HSE06-D3(BJ)": 0.38, "ωB97M-V": 0.4}, "log10_rate_constant_per_second": {"r²SCAN+rVV10": [11.8, 12.6, "at once", "at once"], "rev-vdW-DF2": [12.3, "at once", "at once", "at once"], "optB88-vdW": [10.8, 11.9, 12.5, 13.0], "HSE06-D3(BJ)": [11.6, 12.5, 13.1, "at once"], "ωB97M-V": [11.4, 12.3, 12.9, "at once"], "spread": [1.5, null, null, null]}}, "log10_chance_that_a_colliding_molecule_reacts_before_it_leaves": {"r²SCAN+rVV10": [-18.1, -16.1, -14.7, -13.7], "rev-vdW-DF2": [-18.4, -16.4, -15.0, -13.9], "optB88-vdW": [-15.7, -14.2, -13.1, -12.4], "HSE06-D3(BJ)": [-17.2, -15.4, -14.1, -13.2], "ωB97M-V": [-17.4, -15.6, -14.3, -13.3], "spread": [2.7, 2.2, 1.9, 1.5]}, "log10_rate_per_site_per_second": {"r²SCAN+rVV10": [-13.8, -11.9, -10.5, -9.6], "rev-vdW-DF2": [-14.1, -12.1, -10.8, -9.8], "optB88-vdW": [-11.4, -10.0, -8.9, -8.2], "HSE06-D3(BJ)": [-12.9, -11.2, -9.9, -9.1], "ωB97M-V": [-13.1, -11.3, -10.1, -9.2], "spread": [2.7, 2.1, 1.9, 1.6]}}]}, "run_times": ["placing of the adsorbate's starts, by geometry alone: 7 s on 4 vCPUs (AMD EPYC).", "relaxations with a learned potential, and not DFT, 2 runs (137 atoms): 2 to 63 s each on one shared H100.", "anneals by molecular dynamics, and relaxations with a learned potential, and not DFT, 2 runs (127 to 137 atoms): 41 to 50 s each on one shared H100.", "search for poses with the learned potential PET-MAD-S 1.6.0 and D3 (137 atoms): 1,836 s on 16 vCPUs (AMD EPYC).", "r²SCAN+rVV10 relaxation, with the learned potential PET-MAD choosing the steps, 12 runs (105 to 137 atoms): 30 to 402 s each on 16 vCPUs (AMD EPYC, Intel Xeon).", "r²SCAN+rVV10 single point, with a search for lower electronic states, 9 runs (105 to 137 atoms): 37 to 153 s each on 16 vCPUs (AMD EPYC, Intel Xeon).", "r²SCAN+rVV10 relaxation of a molecule in the DFT code, with the learned potential PET-MAD choosing the steps (32 atoms): 34 s on 16 vCPUs (AMD EPYC).", "r²SCAN+rVV10 single point of a molecule in the DFT code, with a search for lower electronic states (32 atoms): 33 s on 16 vCPUs (AMD EPYC).", "search for the step's paths with the learned potential PET-MAD and D3(BJ) (137 atoms): 6,699 s on 16 vCPUs (AMD EPYC).", "first guesses at the step's saddles with the learned potential PET-MAD and D3(BJ) (137 atoms): 690 s on 16 vCPUs (AMD EPYC).", "searches for saddles and their ends with a learned potential, and not DFT, 3 runs (137 atoms): 56 to 276 s each on one shared H100.", "turning groups about their bonds, with no energies: 5 s on 4 vCPUs (AMD EPYC).", "checks of the proposed structures with the learned potential PET-MAD and D3(BJ) (137 atoms): 318 s on 8 vCPUs (Intel Xeon).", "r²SCAN+rVV10 search for saddles and their ends in the DFT code, with the learned potential PET-MAD choosing the steps (137 atoms): 748 s on 32 vCPUs (AMD EPYC).", "r²SCAN+rVV10 relaxation of a molecule in the DFT code, with the learned potential PET-MAD choosing the steps (10 atoms): 57 s on 8 vCPUs (Intel Xeon).", "r²SCAN+rVV10 single point of a molecule in the DFT code, with a search for lower electronic states (10 atoms): 17 s on 8 vCPUs (AMD EPYC).", "rev-vdW-DF2 single point of a molecule in the DFT code, with a search for lower electronic states (32 atoms): 28 s on 16 vCPUs (Intel Xeon).", "optB88-vdW single point of a molecule in the DFT code, with a search for lower electronic states (32 atoms): 20 s on 16 vCPUs (AMD EPYC).", "HSE06-D3(BJ) single point of a molecule in the DFT code, with a search for lower electronic states (32 atoms): 64 s on 16 vCPUs (Intel Xeon).", "ωB97M-V single point of a molecule in the DFT code, with a search for lower electronic states (32 atoms): 92 s on 16 vCPUs (AMD EPYC).", "rev-vdW-DF2 single point of a molecule in the DFT code, with a search for lower electronic states (10 atoms): 31 s on 8 vCPUs (Intel Xeon).", "optB88-vdW single point of a molecule in the DFT code, with a search for lower electronic states (10 atoms): 18 s on 8 vCPUs (AMD EPYC).", "HSE06-D3(BJ) single point of a molecule in the DFT code, with a search for lower electronic states (10 atoms): 22 s on 8 vCPUs (AMD EPYC).", "ωB97M-V single point of a molecule in the DFT code, with a search for lower electronic states (10 atoms): 201 s on 8 vCPUs (Intel Xeon).", "rev-vdW-DF2 single point, with a search for lower electronic states, 2 runs (105 to 137 atoms): 24 to 105 s each on 16 vCPUs (AMD EPYC, Intel Xeon).", "optB88-vdW single point, with a search for lower electronic states, 2 runs (105 to 137 atoms): 27 to 131 s each on 16 vCPUs (AMD EPYC, Intel Xeon).", "HSE06-D3(BJ) single point, with a search for lower electronic states (105 atoms): 12 s on one H200.", "ωB97M-V single point, with a search for lower electronic states (105 atoms): 26 s on one H200.", "rev-vdW-DF2 single points on 4 structures in the DFT code, with a search for lower electronic states (137 atoms): 157 s on 16 vCPUs (AMD EPYC).", "optB88-vdW single points on 4 structures in the DFT code, with a search for lower electronic states (137 atoms): 221 s on 16 vCPUs (Intel Xeon).", "HSE06-D3(BJ) single points on 4 structures in the DFT code, with a search for lower electronic states (137 atoms): 566 s on 16 vCPUs (AMD EPYC).", "ωB97M-V single points on 4 structures in the DFT code, with a search for lower electronic states (137 atoms): 2,948 s on 16 vCPUs (Intel Xeon).", "r²SCAN+rVV10 force constants by finite differences in the DFT code, 14 runs (32 to 137 atoms): 45 to 1,866 s each on 16 vCPUs (AMD EPYC, Intel Xeon).", "HSE06-D3(BJ) single point, with a search for lower electronic states (137 atoms): 415 s on 16 vCPUs (Intel Xeon).", "ωB97M-V single point, with a search for lower electronic states (137 atoms): 896 s on 16 vCPUs (Intel Xeon).", "r²SCAN+rVV10 force constants by finite differences in the DFT code (10 atoms): 753 s on 8 vCPUs (Intel Xeon)."]}